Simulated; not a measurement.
{"formula": "Ba6Se5S", "space_group": "C2/m", "property": "relaxed structure and formation energy", "method": {"name": "r²SCAN+rVV10", "program": "dft", "known_error": "On compounds with a large volume per atom in our tests, it missed measured formation enthalpies by 0.06 eV per atom and volumes by 1.7% on average. Its competing phases and elements may have used any of our builds. Put on one zero, their energies agreed within 0.13 meV per atom in nine of ten, but about one magnetic run in fifty ended in another state."}, "notes": ["A learned potential took the relaxation's first steps, and DFT finished it. No distortion of lower symmetry was looked for, except any that an order of spins or orbitals brings, so the crystal may be unstable against one.", "The hull is built from a list of measured and predicted phases of these elements, in the same method. Most of those were relaxed by a learned potential and then loosely by DFT, which in a few left the potential's cell as it was.", "A label such as Ba1 counts that element's sites, in the structure's order.", "The formation energy is relative to bcc Ba, trigonal Se and orthorhombic S₈.", "Our list of phases has no other structure of this formula, so none was compared.", "The gap in r²SCAN+rVV10 is typically 20 to 30% too narrow, by our tests."], "values": {"formation_energy_eV_per_atom": -2.401, "energy_above_hull_meV_per_atom": 3, "cohesive_energy_eV_per_atom": 4.9, "band_gap_eV": 2.32, "gap_is_direct": false, "least_direct_gap_eV": 2.51, "density_g_per_cm3": 4.88, "volume_Å3_per_atom": 35.49, "magnetic_order": "none", "dimensions_of_bonding": 3, "is_polar": false, "nearest_neighbours_Å": {"Ba–S": 3.24, "Ba–Se": 3.28}, "neighbours": {"Ba1": "1 S at 3.24 Å and 5 Se (4 at 3.29 and 1 at 3.34 Å) [BaSSe₅ octahedron]", "Ba2": "1 S at 3.24 Å and 5 Se (2 at 3.28, 2 at 3.29 and 1 at 3.32 Å) [BaSSe₅ octahedron]", "Se1": "6 Ba (4 at 3.28 and 2 at 3.34 Å)", "Se2": "6 Ba (2 at 3.28, 2 at 3.29 and 2 at 3.32 Å)", "Se3": "6 Ba at 3.29 Å", "S": "6 Ba at 3.24 Å"}, "lowest_mixture_of_other_formulas": [{"formula": "BaSe", "space_group": "Fm-3m", "share_of_atoms": 0.833, "formation_energy_eV_per_atom": -2.395, "structure_is_from": "the Materials Project"}, {"formula": "BaS", "space_group": "Fm-3m", "share_of_atoms": 0.167, "formation_energy_eV_per_atom": -2.448, "structure_is_from": "the Materials Project"}], "energy_above_that_mixture_meV_per_atom": 3}, "structure": {"cell": {"a": 8.05, "b": 13.943, "c": 8.049, "beta": 109.48}, "sites": [["Ba", "4i", 0.2544, 0, 0.7467], ["Ba", "8j", 0.2465, 0.336, 0.7475], ["Se", "2a", 0, 0, 0], ["Se", "4g", 0, 0.3323, 0], ["Se", "4h", 0, 0.1666, 0.5], ["S", "2d", 0, 0.5, 0.5]], "relaxed_in": "r²SCAN+rVV10", "before_relaxation": {"source": "a calculated one from the Alexandria database", "space_group": "C2/m", "cell": {"a": 8.145, "b": 14.106, "c": 8.141, "beta": 109.47}, "sites": [["Ba", "4i", 0.2544, 0, 0.7466], ["Ba", "8j", 0.2464, 0.336, 0.7474], ["Se", "2a", 0, 0, 0], ["Se", "4g", 0, 0.3324, 0], ["Se", "4h", 0, 0.1665, 0.5], ["S", "2d", 0, 0.5, 0.5]]}}, "notes_on_the_results": {"notes": ["Through its 5 Se and 1 S, each Ba shares edges with 12 Ba, and corners with 6 Ba (Ba–S/Se–Ba 178 to 180°).", "The relaxed crystal is itself among the listed phases, one from Alexandria.", "No moments survive from a start with parallel spins.", "The band gap is indirect, from Γ to the zone-boundary point k = (0.5, 0.5, −0.5). The least direct gap lies at the zone-boundary point k = (0.5, 0.5, −0.5). Here k is in the reciprocal axes of the conventional cell."]}, "run_times": {"relaxation_and_ground_state": ["The learned potential PET-MAD, first guess at the structure, which DFT may not use (12 atoms): 14 s on 4 vCPUs (AMD EPYC).", "r²SCAN+rVV10 single point (12 atoms, 3×3×3 k-mesh, spin-polarised): 18 s on 4 vCPUs (AMD EPYC).", "r²SCAN+rVV10 relaxation, 2 runs (12 atoms): 9 s (3×3×3 k-mesh, 5 steps) and 11 s (96 k-points, 2 steps) on 16 vCPUs (AMD EPYC).", "r²SCAN+rVV10 single point with band energies, 2 runs (12 atoms, 3×3×3 k-mesh): 7 s (bands at 47 k-points) and 11 s (bands at 75 k-points) on 16 vCPUs (AMD EPYC).", "r²SCAN+rVV10 single point with band energies (12 atoms, 3×3×3 k-mesh, bands at 17 k-points): 19 s on 4 vCPUs (AMD EPYC).", "Together these used 14 vCPU-minutes."]}}